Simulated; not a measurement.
{"formula": "C12H17N3O7", "space_group": "P-1", "property": "Bader charges", "method": {"name": "r²SCAN+rVV10, with Bader's analysis of the density", "program": "our DFT code", "known_error": "In our tests on over 100 crystals, our DFT code's and VASP's mean charges of an element differed by 0.01 e in the median, and by about 0.3 e at most, in perchlorates, where our DFT code's match a calculation with all the electrons."}, "notes": ["Sites are numbered by element in the order of the structure's list, and are given only where an element's atoms differ by 0.05 e or more.", "A Bader charge is not an oxidation state: in a salt it's usually smaller, and in an alloy it also counts how the atoms share the space.", "Our own script averages the atoms' charges, and gives any maximum of the density on a bond between two like atoms of a non-metal or metalloid to those atoms.", "The remaining notes are on the crystal's structure and ground state.", "In a crystal of molecules, the gap in r²SCAN+rVV10 was typically 35 to 45% narrower than by G₀W₀ in our tests."], "values": {"mean_charges_e": {"C": 0.52, "H": 0.32, "O": -1.25, "N": -0.98}, "charges_of_unlike_sites_e": {"C1": 0.38, "C2": 1.71, "C3": 1.52, "C4": 0.65, "C5": 1.63, "C6": -0.03, "C7": -0.01, "C8": -0.03, "C9": -0.04, "C10": 0.0, "C11": 0.43, "C12": -0.02, "H1": 0.64, "H2": 0.08, "H3": 0.64, "H4": 0.09, "H5": 0.63, "H6": 0.48, "H7": 0.66, "H8": 0.66, "H9": 0.63, "H10": 0.08, "H11": 0.11, "H12": 0.07, "H13": 0.05, "H14": 0.07, "H15": 0.05, "H16": 0.05, "H17": 0.5, "N1": -1.33, "N2": -0.77, "N3": -0.84}, "mean_basin_volumes_Å3": {"C": 8.5, "H": 4.2, "O": 17.8, "N": 12.4}}, "structure": {"cell": {"a": 8.679, "b": 9.153, "c": 9.847, "alpha": 116.53, "beta": 102.61, "gamma": 91.26}, "sites": [["C", "2i", 0.017, 0.2691, 0.4828], ["C", "2i", 0.0502, 0.359, 0.6602], ["C", "2i", 0.1553, 0.9877, 0.7196], ["C", "2i", 0.2767, 0.1179, 0.7406], ["C", "2i", 0.3351, 0.5571, 0.3487], ["C", "2i", 0.3565, 0.2536, 0.898], ["C", "2i", 0.3641, 0.0778, 0.3374], ["C", "2i", 0.3984, 0.6969, 0.6394], ["C", "2i", 0.3987, 0.0696, 0.2039], ["C", "2i", 0.4293, 0.6856, 0.5017], ["C", "2i", 0.4499, 0.1993, 0.4861], ["C", "2i", 0.4814, 0.8185, 0.7853], ["H", "2i", -0.0022, 0.153, 0.1296], ["H", "2i", 0.0356, 0.6498, 0.5642], ["H", "2i", 0.0954, 0.1391, 0.008], ["H", "2i", 0.1294, 0.2446, 0.4491], ["H", "2i", 0.1064, 0.7107, 0.0136], ["H", "2i", 0.1301, 0.8917, 0.4877], ["H", "2i", 0.177, 0.5504, 0.8426], ["H", "2i", 0.174, 0.3683, 0.2485], ["H", "2i", 0.2175, 0.6181, 0.0892], ["H", "2i", 0.2723, -0.0102, 0.3285], ["H", "2i", 0.3073, 0.6081, 0.63], ["H", "2i", 0.315, 0.2446, 0.9905], ["H", "2i", 0.3342, 0.3733, 0.9038], ["H", "2i", 0.331, -0.0255, 0.0902], ["H", "2i", 0.4531, 0.8261, 0.8896], ["H", "2i", 0.4861, 0.2545, 0.923], ["H", "2i", 0.4836, 0.302, 0.7241], ["O", "2i", 0.0169, 0.6867, 0.2662], ["O", "2i", 0.0533, 0.218, 0.0935], ["O", "2i", 0.1203, 0.981, 0.8338], ["O", "2i", 0.1582, 0.4896, 0.7227], ["O", "2i", 0.2076, 0.6662, 0.0179], ["O", "2i", 0.2317, 0.4549, 0.3569], ["O", "2i", 0.3484, 0.5435, 0.2213], ["N", "2i", 0.0891, 0.8786, 0.5711], ["N", "2i", 0.3058, 0.1013, 0.6114], ["N", "2i", 0.4159, 0.2102, 0.6203]], "relaxed_in": "r²SCAN+rVV10", "starting_structure": "a measured one from the Crystallography Open Database"}, "ground_state": {"method": "r²SCAN+rVV10", "program": "our DFT code", "energy_above_hull_meV_per_atom": 173, "magnetic_order": "none"}, "notes_on_the_results": {"notes": ["The remaining notes are on the crystal's structure and ground state.", "Its volume ends 6% smaller than in the measured structure from which it began. The calculation leaves out thermal and zero-point expansion."]}, "run_times": {"this_property": ["Our DFT code, r²SCAN+rVV10 single point with Bader charges (78 atoms, 64 k-points): 38 s on 16 vCPUs (AMD EPYC)."]}}